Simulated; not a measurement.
{"formula": "MnFeSe2", "space_group": "P-4m2", "property": "effective masses", "method": {"name": "r²SCAN+rVV10 without spin–orbit coupling or phonons, as the bare bands' conductivity masses, averaged over each edge's carriers at 300 K", "program": "The DFT code and BoltzTraP2 26.3.1", "known_error": "We have no test on magnets or on bands as narrow as its holes', whose masses depend strongly on the functional, and whose real carriers often hop as small polarons."}, "notes": ["A carrier's mass is the harmonic mean over directions.", "The distance to the next band is the least at one k-point, among the states within 0.1 eV of the edge.", "The masses are averaged over magnetic domains.", "The moments are held in their order, which a real crystal may have lost at 300 K. Another order, even of nearly the same energy, can halve or double a heavy mass.", "The magnetic cell is 4 times as large as the crystal's primitive cell. That folds the bands, so the next band can be the same one, brought from another wavevector.", "The remaining notes are on the crystal's structure and ground state.", "r²SCAN's large moments can open a gap in a chalcogenide or pnictide of Fe, Co or Ni that is really a metal, as FeSe is, though a real gap may also be over twice as wide.", "r²SCAN+rVV10 can choose the wrong magnetic order, or give one to a crystal that really has none."], "caution": "Some of these results are doubtful; see the notes after them.", "values": {"electron_mass_mₑ": 2.1, "electron_masses_by_direction_mₑ": {"in the ab plane": 1.4, "along c": 39}, "electron_density_of_states_mass_mₑ": 3.3, "effective_density_of_conduction_states_at_300_K_per_cm3": 1.5e+20, "distance_to_the_next_conduction_band_of_its_spin_eV": 0.29, "hole_mass_mₑ": 6.1, "hole_masses_by_direction_mₑ": {"in the ab plane": 5.6, "along c": 7.3}, "hole_density_of_states_mass_mₑ": 7.9, "effective_density_of_valence_states_at_300_K_per_cm3": 5.6e+20, "distance_to_the_next_valence_band_of_its_spin_eV": 0.01}, "structure": {"cell": {"a": 3.998, "c": 5.512}, "sites": [["Mn", "1a", 0, 0, 0], ["Fe", "1b", 0.5, 0.5, 0], ["Se", "2g", 0, 0.5, 0.2641]], "relaxed_in": "r²SCAN+rVV10", "starting_structure": "a calculated one from the Alexandria database"}, "ground_state": {"method": "r²SCAN+rVV10", "program": "dft", "energy_above_hull_meV_per_atom": 87, "magnetic_order": "antiferromagnetic"}, "notes_on_the_results": {"notes": ["The gap of these bands, 0.50 eV, is well under HSE06's, 1.95, but HSE06 can overstate the gaps of such compounds, so either may be the nearer.", "The real crystal may be a metal, without these band edges.", "The remaining notes are on the crystal's structure and ground state.", "The crystal's relaxation moved far from the starting structure.", "In its magnetic order, a distortion strains the crystal by up to 1.7% and shifts atoms by up to 0.07 Å, which is averaged out in the structure that is given."]}, "run_times": {"this_property": ["r²SCAN+rVV10 single point with band energies, 5 runs (16 atoms, 120 k-points, spin-polarised): from 31 s (bands at 34 k-points) to 2.9 min (bands at 320 k-points) on 16 vCPUs (AMD EPYC), summing to 9.0 min.", "BoltzTraP2, band interpolation and Boltzmann transport (16 atoms, 14 bands, 371 irreducible k-points): 7 s on 4 vCPUs (AMD EPYC).", "Together these used 2.4 vCPU-hours."]}}